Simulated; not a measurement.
{"formula": "NaPdPS4", "space_group": "I4/mcm", "property": "orbital make-up of the electronic states", "method": {"name": "r²SCAN, with Löwdin's projections of the states", "program": "our DFT code", "known_error": "In our tests on 61 crystals, our DFT code and VASP agreed within 0.05 eV on a centre and 1 point on a share nine times in ten, but another choice of orbitals often changes a share by 10 to 60% of itself, and typically moves a centre by 0.1 eV, or by 0.3 for an early metal's d and 0.7 for a metal's p."}, "notes": ["Our DFT code projects the states on free atoms' orbitals, made orthogonal by Löwdin's method, and our own script averages over energy, so counts and shares are approximate.", "A shell's centre is the mean energy of the middle 80% of its filled states, over all its element's atoms, and its marks are the means around their 10% and 90% points. Its count includes its share of the bonds, so a formally empty shell has one too.", "Energies are from the valence-band top, and states are counted down to −12 eV, or −17 for P 3p and S 3p. A shell may have gaps between its marks, so its centre is a mean and needn't be a level. Weight in a distant band can pull a mark far out, and the centre too.", "The shares of the highest filled and the lowest empty state are means over any states that are degenerate with them. Those within 0.3 eV can differ, since a flatter band nearby can outweigh that state.", "The rest of the states lies in shells that aren't named, such as most elements' outer s, or in no orbital, as between the atoms. Most metals' empty p shells aren't projected on, so their neighbours' counts and shares take in part of that weight.", "The remaining notes are on the crystal's structure and ground state.", "The gap in r²SCAN is typically 20 to 30% too narrow, by our tests."], "values": {"filled_shells": {"Pd 4d": {"electrons_per_atom": 8.9, "centre_eV": -2.16, "lower_mark_eV": -4.8, "upper_mark_eV": -0.6}, "P 3p": {"electrons_per_atom": 2.8, "centre_eV": null, "lower_mark_eV": null, "upper_mark_eV": -4.1}, "S 3p": {"electrons_per_atom": 4.6, "centre_eV": -3.05, "lower_mark_eV": -6.3, "upper_mark_eV": -0.8}}, "shares_within_0.3_eV_of_the_valence_band_top_percent": {"S 3p": 66, "Pd 4d": 33, "the rest": 1}, "shares_within_0.3_eV_of_the_conduction_band_bottom_percent": {"S 3p": 52, "Pd 4d": 36, "P 3p": 1, "the rest": 11}, "shares_of_the_highest_filled_state_percent": {"S 3p": 70, "Pd 4d": 29, "the rest": 1}, "shares_of_the_lowest_empty_state_percent": {"S 3p": 51, "Pd 4d": 37, "P 3p": 1, "the rest": 11}}, "structure": {"cell": {"a": 7.35, "c": 12.362}, "sites": [["Na", "4a", 0, 0, 0.25], ["Pd", "4d", 0, 0.5, 0], ["P", "4b", 0, 0.5, 0.25], ["S", "16l", 0.1497, 0.6497, 0.1415]], "relaxed_in": "r²SCAN", "starting_structure": "a measured one from the Crystallography Open Database"}, "ground_state": {"method": "r²SCAN", "program": "our DFT code", "energy_above_hull_meV_per_atom": 0, "magnetic_order": "none"}, "notes_on_the_results": {"notes": ["Part of P 3p lies far down, among the s bands, which pull its lower mark down to −13.7 eV, and can pull its centre too, which comes out at −8.18 eV, so neither is given as a value."]}, "run_times": {"this_property": ["Our DFT code, r²SCAN single point with density of states (14 atoms, 4×4×4 k-mesh, 9×9×9 k-mesh for the density of states): 13 s on 16 vCPUs (AMD EPYC)."]}}